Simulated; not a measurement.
{"formula": "MnCrS4", "space_group": "P2/m", "property": "orbital make-up of the electronic states", "method": {"name": "r²SCAN+rVV10, with Löwdin's projections of the states", "program": "our DFT code", "known_error": "In our tests on 61 crystals, our DFT code and VASP agreed within 0.05 eV on a centre and 1 point on a share nine times in ten, but another choice of orbitals often changes a share by 10 to 60% of itself, and typically moves a centre by 0.1 eV, or by 0.3 for an early metal's d and 0.7 for a metal's p."}, "notes": ["Our DFT code projects the states on free atoms' orbitals, made orthogonal by Löwdin's method, and our own script averages over energy, so counts and shares are approximate.", "A shell's centre is the mean energy of the middle 80% of its filled states, over all its element's atoms, and its marks are the means around their 10% and 90% points. Its count includes its share of the bonds, so a formally empty shell has one too.", "Energies are from the Fermi level, and states are counted down to −12 eV, or −17 for Cr 3d and S 3p. A shell may have gaps between its marks, so its centre is a mean and needn't be a level. Weight in a distant band can pull a mark far out, and the centre too.", "Densities of states are of both spins, and are converged to about 5%, except beside narrow peaks and in dips. Those at the Fermi level are averaged over about 0.1 eV, so beside a steep edge they take in its tail.", "The rest of the states lies in shells that aren't named, such as most elements' outer s, or in no orbital, as between the atoms. Most metals' empty p shells aren't projected on, so their neighbours' counts and shares take in part of that weight.", "The remaining notes are on the crystal's structure and ground state.", "Without a U, r²SCAN+rVV10 can turn an insulating sulfide or selenide with moments into a metal, as r²SCAN did GaV₄S₈ in our tests, though most such metals had no gap in HSE06 either.", "r²SCAN+rVV10 can give a metal moments that are too large, or that the real one lacks, and can choose the wrong order."], "structure": {"cell": {"a": 5.788, "b": 3.341, "c": 5.942, "beta": 108.53}, "sites": [["Mn", "1a", 0, 0, 0], ["Cr", "1e", 0.5, 0.5, 0], ["S", "2m", 0.2527, 0, 0.7619], ["S", "2n", 0.2402, 0.5, 0.2363]], "relaxed_in": "r²SCAN+rVV10", "starting_structure": "a calculated one from the Alexandria database"}, "values": {"filled_shells": {"Mn 3d": {"electrons_per_atom": 5.3, "centre_eV": -3.41, "lower_mark_eV": -5.0, "upper_mark_eV": -1.7}, "Cr 3d": {"electrons_per_atom": 4.8, "centre_eV": -2.29, "lower_mark_eV": -6.0, "upper_mark_eV": -0.5}, "S 3p": {"electrons_per_atom": 4.5, "centre_eV": -2.95, "lower_mark_eV": -5.0, "upper_mark_eV": -0.9}}, "states_at_the_fermi_level_per_eV_per_atom": 0.35, "mean_states_per_eV_per_atom_in_ranges_from_the_fermi_level": {"−1.5 to 0 eV": 0.66, "−0.3 to 0 eV": 0.42, "0 to 0.3 eV": 0.35, "0 to 1.5 eV": 0.28}, "shares_at_the_fermi_level_percent": {"S 3p": 67, "Cr 3d": 27, "Mn 3d": 3, "the rest": 3}, "states_at_the_fermi_level_per_eV_per_atom_of_its_element": {"Mn 3d": 0.061, "Cr 3d": 0.58, "S 3p": 0.36}}, "ground_state": {"method": "r²SCAN+rVV10", "program": "our DFT code", "energy_above_hull_meV_per_atom": 71, "magnetic_order": "ferromagnetic"}, "notes_on_the_results": {"notes": ["Within 1.5 eV of the Fermi level the density of states, per eV and atom and averaged over about 0.1 eV, is highest (0.93) at −1.15 eV. Within 1.5 eV of the Fermi level it is lowest (0.019) at +0.60 eV."]}, "run_times": {"this_property": ["Our DFT code, r²SCAN+rVV10 single point with density of states (6 atoms, 539 k-points, 2,880-point k-mesh for the density of states, spin-polarised): 47 s on 16 vCPUs (AMD EPYC)."]}}